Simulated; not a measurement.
{"formula": "Zr2Rh4Pt2B", "space_group": "I4/mmm", "property": "Bader charges", "method": {"name": "r²SCAN, with Bader's analysis of the density", "program": "our DFT code", "known_error": "In our tests on over 100 crystals, our DFT code's and VASP's mean charges of an element differed by 0.01 e in the median, and by about 0.3 e at most, in perchlorates, where our DFT code's match a calculation with all the electrons."}, "notes": ["A Bader charge is not an oxidation state: in a salt it's usually smaller, and in an alloy it also counts how the atoms share the space.", "Our own script averages the atoms' charges, and gives any maximum of the density on a bond between two like atoms of a non-metal or metalloid to those atoms.", "Electrons between the atoms, as in an electride, count as an atom's unless the density has a maximum there.", "The values leave out spin–orbit coupling."], "structure": {"cell": {"a": 5.749, "c": 7.987}, "sites": [["Zr", "4d", 0, 0.5, 0.25], ["Rh", "8h", 0.2549, 0.2549, 0], ["Pt", "4e", 0, 0, 0.26], ["B", "2a", 0, 0, 0]], "relaxed_in": "r²SCAN", "starting_structure": "a calculated one from the Alexandria database"}, "values": {"mean_charges_e": {"Zr": 1.86, "Rh": -0.53, "Pt": -0.94, "B": 0.29}, "mean_basin_volumes_Å3": {"Zr": 12.2, "Rh": 16.2, "Pt": 18.6, "B": 5.4}}, "ground_state": {"method": "r²SCAN", "program": "our DFT code", "energy_above_hull_meV_per_atom": 0, "magnetic_order": "none"}, "run_times": {"this_property": ["Our DFT code, r²SCAN single point with Bader charges (9 atoms, 9×9×9 k-mesh): 28 s on 4 vCPUs (AMD EPYC)."]}}